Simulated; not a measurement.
{"formula": "KTaO3", "space_group": "Pm-3m", "property": "the gap and the moments in a hybrid functional", "method": {"name": "a hybrid functional, starting from the crystal as relaxed in r²SCAN", "program": "dft", "settings": {"hybrid": "PBE0"}, "run_in": "PBE0", "as_run": ["The DFT code calculated the crystal as relaxed in r²SCAN, with no atom moved, in PBE0, which has 25% exact exchange at every range, with the rest of exchange and correlation from PBE."], "in_general": "Bands and any moments are made self-consistent in the hybrid from the ground state's magnetic order, with atoms held and without spin–orbit coupling. The less a crystal screens, the more exact exchange it needs. In our tests against 125 nonmagnetic solids' measured gaps, HSE06 was mostly nearer where PBE0 gave under 5 eV, which averaged 0.5 too wide. PBE0 was nearer above. Beyond 6.5 eV both fell short. The DFT code gives the levels and the moments, and our own scripts find the band edges among them."}, "notes": ["The DFT code calculated the crystal as relaxed in r²SCAN, with no atom moved, in PBE0, which has 25% exact exchange at every range, with the rest of exchange and correlation from PBE."], "values": {"band_gap_by_PBE0_in_eV": 4.32}, "structure": {"cell": {"a": 3.99}, "sites": [["K", "1a", 0, 0, 0], ["Ta", "1b", 0.5, 0.5, 0.5], ["O", "3c", 0, 0.5, 0.5]], "relaxed_in": "r²SCAN", "starting_structure": "a measured one from the Crystallography Open Database"}, "notes_on_the_results": {"notes": ["Band gap (PBE0): 4.32 eV, indirect, from R to Γ. The least direct gap is 4.96 eV, at Γ. r²SCAN's own gap is 2.62 eV, and its least direct gap is 3.26 eV."]}, "run_times": {"this_calculation": ["PBE0 single point (5 atoms, 128 k-points): 3 s on 16 vCPUs (AMD EPYC)."]}}